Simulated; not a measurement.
{"material": "amorphous SiO₂/largely crystalline HfO₂ with an oxide layer of 50% Ce and 50% Te", "family": "dipole layers between amorphous silica and largely crystalline hafnia", "design": {"dopant": "Ce", "codopant": "Te", "share": 50}, "added_cations_1e14_per_cm2": {"Ce": 3.63, "Te": 3.63}, "method": "Learned potentials made this structure. NEP89 quenched the two films, and PET-MAD relaxed them, and then, with every mass set to 25 u, melted the middle of the stack at 5000 K, held it at 3200 K for 4.5 ps, cooled it to 1400 K in 9 ps and then to 100 K, and relaxed it. r²SCAN at 500 eV (PAW, Γ point, dipole correction) then relaxed it for up to 12 steps, towards 0.12 eV/Å. Atoms tagged 0 stayed where the potentials put them, and those tagged 2 moved as one body. The undoped stacks' and crystalline oxides' values were calculated beforehand in the DFT code, with the same PAW files. A threshold shift is the vacuum step of a blank, which is the same stack with a layer of HfO₂, less this stack's.", "check_against_measurements": "This method missed its check: for six elements, differences between mean shifts were 0.32 V off, where 0.25 was allowed and predicting no change gives 0.44. That supports a large change's direction, and not its size. The other quantities are unchecked. No measured shift was compared for Ce. No measured shift was compared for Te.", "limits": "There is no silicon channel, gate metal or fixed charge, and the layer was put at the interface by hand. The potentials have no explicit long-range electrostatics. PET-MAD's energies favour large dipoles more than r²SCAN's do, so it probably exaggerates differences between layers. The slab's free faces can set its gap. The melt's height is fixed by an assumed volume for each oxide, which the added thickness mostly repeats.", "note": "This is one small glass. Its step scatters from glass to glass by 0.6 to 1.2 V, depending on the layer, so only the mean of many is a prediction. A state's shares are as the DFT code divides it among the atoms, and another division would give other shares.", "zero_of_the_shifts": "The blank only adds HfO₂ to HfO₂, which should shift nothing, yet its vacuum step lies 0.26 ± 0.05 V from that of the stack with no layer, for an unknown cause. So the zero of these shifts is unsure by about that much, and those from the blank were mostly more negative than the measured ones.", "threshold_shift_of_all_cells_V": {"mean": -0.607, "standard_error": 0.07, "cells": 121, "mean_from_the_stack_with_no_layer": -0.352}, "r2SCAN": {"vacuum_step_hafnia_less_silica_eV": -0.932, "slab_gap_eV": 1.527, "highest_filled_state_shares": {"O": 0.95, "Si": 0.0, "Hf": 0.04, "Te": 0.0, "Ce": 0.01}, "lowest_empty_state_shares": {"O": 0.04, "Si": 0.0, "Hf": 0.0, "Te": 0.0, "Ce": 0.96}, "threshold_shift_V": -0.496, "largest_force_left_eV_per_angstrom": 0.112, "dopants": {"Ce": {"effective_coordination_number": 5.67, "oxygen_bond_angstrom": 2.258, "share_of_its_oxygens_on_Si": 0.29, "share_of_its_oxygens_on_Hf": 0.62}, "Te": {"effective_coordination_number": 3.0, "oxygen_bond_angstrom": 1.908, "share_of_its_oxygens_on_Si": 0.25, "share_of_its_oxygens_on_Hf": 0.5}}, "Si_O_Si_bridges": 41, "oxygens_on_one_Si": 14, "O_O_bonds": 0}, "structure_from_the_learned_potentials": {"cell_angstrom": [10.5, 10.5, 30.0], "elements": "O Si Si Si O O O Si O O O Si Si O Si O Si Si Si O Si O O Si O O O Si Si O O O O O Si O O Si O O Si O O O O Si O O Si O O O O Si O Si O O O Si Si O O Si O O O O O O O O O O O O O O O Hf O O O Hf O O O Hf O O Hf O Hf O O O O Hf O O O Hf O O Hf O O Hf Hf Hf O O O Hf O Hf O O O O O Hf Hf Hf Hf O O O Hf Hf O O Hf O O O Hf Hf Hf O Hf O O O Te O Ce O Te O Ce Ce O O O O O O O O O Ce Te O Te O O O", "tags": "001111000001101110010001101001100011101001111100110101001111100011011110122121111112121212212111211222211221211221212212121221111222122211212221111111111111111111111111", "positions_angstrom": [[3.377, 3.662, 5.978], [4.443, 4.417, 6.962], [6.89, 6.269, 9.159], [3.185, 9.127, 12.12], [4.604, 6.734, 16.842], [8.159, 6.909, 12.812], [4.053, 10.207, 8.427], [3.452, 9.07, 7.424], [10.32, 10.194, 5.792], [0.429, 7.787, 7.075], [9.6, 4.135, 7.29], [8.701, 6.09, 11.531], [4.607, 0.097, 9.869], [0.727, 4.237, 5.335], [9.872, 2.588, 13.916], [3.586, 1.293, 10.266], [0.624, 7.658, 11.398], [1.226, 7.245, 8.424], [0.24, 4.218, 8.408], [0.422, 1.52, 14.574], [5.361, 7.169, 6.907], [0.87, 9.965, 8.247], [9.397, 2.346, 5.301], [9.144, 8.034, 13.544], [0.836, 1.236, 10.1], [4.699, 8.564, 6.52], [5.979, 0.71, 13.297], [9.644, 3.925, 5.703], [10.428, 0.563, 8.922], [2.177, 7.844, 11.872], [8.98, 0.042, 9.472], [4.219, 6.012, 6.84], [7.773, 5.666, 7.934], [6.551, 6.678, 5.915], [2.172, 1.283, 11.064], [5.467, 3.063, 10.899], [10.096, 3.692, 9.8], [0.819, 9.331, 6.747], [4.006, 9.112, 13.474], [2.749, 7.837, 8.262], [1.814, 3.294, 6.181], [7.988, 6.764, 10.235], [2.167, 10.423, 11.955], [1.884, 4.929, 13.215], [2.285, 7.446, 15.179], [2.922, 4.013, 12.395], [6.019, 4.172, 6.57], [0.948, 5.666, 8.52], [7.71, 0.502, 10.373], [8.115, 2.037, 10.847], [9.992, 1.498, 7.669], [6.692, 2.112, 16.333], [1.41, 1.772, 5.771], [4.679, 4.193, 10.034], [2.364, 9.515, 6.296], [7.235, 5.285, 6.425], [10.164, 8.592, 12.348], [2.232, 2.561, 12.034], [0.622, 7.897, 9.796], [9.238, 3.215, 11.086], [0.024, 2.725, 17.739], [4.112, 3.984, 8.487], [5.928, 7.349, 8.434], [10.37, 1.303, 6.087], [5.852, 5.32, 9.921], [10.161, 2.772, 12.322], [1.483, 3.366, 7.779], [6.193, 0.493, 9.755], [4.356, 9.365, 10.927], [8.317, 4.49, 11.589], [3.398, 4.652, 10.944], [8.346, 4.826, 5.308], [6.888, 4.148, 18.973], [3.39, 5.352, 22.881], [10.389, 0.1, 22.878], [5.33, 9.222, 20.473], [6.889, 7.879, 22.691], [8.691, 4.033, 20.64], [1.384, 6.16, 17.263], [3.402, 8.122, 20.636], [5.071, 1.448, 20.96], [1.567, 3.995, 20.729], [3.164, 4.203, 18.76], [10.39, 3.878, 24.267], [3.344, 9.514, 18.947], [8.638, 2.584, 24.638], [7.011, 6.819, 18.984], [1.639, 1.214, 23.161], [8.464, 5.164, 17.05], [5.138, 7.836, 24.647], [3.39, 3.876, 24.264], [6.847, 1.39, 19.029], [5.141, 1.213, 23.161], [5.079, 6.75, 20.998], [2.983, 4.63, 15.698], [1.761, 10.293, 16.633], [3.388, 2.625, 22.678], [1.616, 0.059, 19.32], [3.179, 6.858, 19.067], [1.643, 5.024, 24.698], [3.389, 0.098, 22.875], [8.639, 6.47, 23.178], [1.639, 2.584, 24.632], [8.621, 9.168, 20.312], [1.526, 5.528, 19.316], [8.64, 10.28, 24.695], [10.39, 5.354, 22.886], [6.964, 2.83, 20.557], [10.388, 9.133, 24.274], [4.998, 0.26, 19.255], [1.663, 9.305, 20.932], [5.139, 2.582, 24.633], [10.382, 2.629, 22.68], [7.06, 8.025, 20.619], [5.14, 5.023, 24.697], [10.346, 8.149, 20.499], [10.38, 7.88, 22.692], [8.637, 7.837, 24.653], [10.0, 7.301, 14.669], [6.888, 2.627, 22.679], [9.159, 2.385, 16.987], [8.639, 1.217, 23.164], [8.566, 5.421, 19.051], [5.142, 6.465, 23.175], [6.891, 3.876, 24.266], [1.34, 2.946, 16.881], [5.809, 10.219, 17.467], [8.578, 6.696, 21.096], [3.324, 3.045, 16.993], [3.39, 9.132, 24.27], [6.891, 5.352, 22.883], [1.641, 10.279, 24.692], [10.302, 2.764, 20.635], [5.138, 10.279, 24.693], [1.637, 7.837, 24.645], [8.641, 5.025, 24.699], [7.997, 3.72, 15.812], [3.324, 2.9, 20.538], [6.89, 9.131, 24.273], [0.198, 1.563, 18.892], [1.64, 6.466, 23.175], [6.89, 0.099, 22.878], [3.387, 7.877, 22.69], [8.656, 1.579, 21.076], [2.05, 0.459, 14.902], [7.658, 9.931, 11.58], [2.534, 7.987, 17.094], [3.436, 1.644, 18.776], [4.714, 5.466, 15.389], [6.619, 4.413, 14.498], [5.176, 5.496, 18.988], [0.968, 5.71, 15.056], [5.056, 3.945, 20.654], [8.084, 9.183, 14.082], [4.268, 3.746, 13.298], [3.349, 1.694, 15.478], [8.296, 2.269, 14.095], [10.332, 6.202, 11.52], [1.682, 1.44, 20.983], [5.146, 4.171, 16.774], [10.381, 4.024, 18.75], [6.244, 2.92, 12.894], [6.401, 9.435, 12.991], [10.263, 6.544, 19.262], [7.445, 0.717, 17.287], [1.675, 6.735, 21.027], [9.885, 3.995, 14.778], [0.546, 9.035, 18.733]]}, "structure_after_r2SCAN": {"cell_angstrom": [10.5, 10.5, 30.0], "elements": "O Si Si Si O O O Si O O O Si Si O Si O Si Si Si O Si O O Si O O O Si Si O O O O O Si O O Si O O Si O O O O Si O O Si O O O O Si O Si O O O Si Si O O Si O O O O O O O O O O O O O O O Hf O O O Hf O O O Hf O O Hf O Hf O O O O Hf O O O Hf O O Hf O O Hf Hf Hf O O O Hf O Hf O O O O O Hf Hf Hf Hf O O O Hf Hf O O Hf O O O Hf Hf Hf O Hf O O O Te O Ce O Te O Ce Ce O O O O O O O O O Ce Te O Te O O O", "tags": "001111000001101110010001101001100011101001111100110101001111100011011110122121111112121212212111211222211221211221212212121221111222122211212221111111111111111111111111", "positions_angstrom": [[3.377, 3.662, 5.978], [4.443, 4.417, 6.962], [6.898, 6.278, 9.158], [3.169, 9.173, 12.103], [4.543, 6.763, 16.763], [8.167, 6.954, 12.807], [4.053, 10.207, 8.427], [3.452, 9.07, 7.424], [10.32, 10.194, 5.792], [0.429, 7.787, 7.075], [9.6, 4.135, 7.29], [8.706, 6.122, 11.53], [4.607, 0.132, 9.855], [0.727, 4.237, 5.335], [9.831, 2.591, 13.875], [3.579, 1.331, 10.222], [0.62, 7.697, 11.382], [1.226, 7.245, 8.424], [0.24, 4.218, 8.408], [0.388, 1.536, 14.532], [5.361, 7.169, 6.907], [0.87, 9.965, 8.247], [9.397, 2.346, 5.301], [9.141, 8.103, 13.52], [0.829, 1.279, 10.068], [4.699, 8.564, 6.52], [5.967, 0.692, 13.303], [9.644, 3.925, 5.703], [10.428, 0.563, 8.922], [2.177, 7.878, 11.837], [8.978, 0.052, 9.471], [4.219, 6.012, 6.84], [7.773, 5.666, 7.934], [6.551, 6.678, 5.915], [2.165, 1.317, 11.017], [5.453, 3.074, 10.888], [10.081, 3.715, 9.795], [0.819, 9.331, 6.747], [3.932, 9.199, 13.485], [2.749, 7.837, 8.262], [1.814, 3.294, 6.181], [7.994, 6.786, 10.23], [2.138, 10.448, 11.885], [1.84, 4.96, 13.132], [2.312, 7.384, 15.085], [2.894, 4.046, 12.344], [6.019, 4.172, 6.57], [0.948, 5.666, 8.52], [7.7, 0.535, 10.346], [8.095, 2.07, 10.814], [9.992, 1.498, 7.669], [6.614, 2.122, 16.236], [1.41, 1.772, 5.771], [4.683, 4.208, 10.021], [2.364, 9.515, 6.296], [7.235, 5.285, 6.425], [10.157, 8.649, 12.316], [2.221, 2.589, 11.99], [0.603, 7.909, 9.779], [9.214, 3.243, 11.07], [-0.03, 2.728, 17.647], [4.112, 3.984, 8.487], [5.928, 7.349, 8.434], [10.37, 1.303, 6.087], [5.866, 5.325, 9.923], [10.143, 2.777, 12.29], [1.483, 3.366, 7.779], [6.188, 0.534, 9.721], [4.372, 9.421, 10.941], [8.316, 4.525, 11.59], [3.401, 4.688, 10.911], [8.346, 4.826, 5.308], [6.827, 4.166, 18.86], [3.32, 5.386, 22.773], [10.319, 0.136, 22.77], [5.271, 9.24, 20.35], [6.819, 7.914, 22.583], [8.632, 4.065, 20.534], [1.306, 6.204, 17.17], [3.338, 8.147, 20.531], [4.998, 1.465, 20.848], [1.499, 4.026, 20.634], [3.106, 4.229, 18.663], [10.32, 3.912, 24.159], [3.279, 9.54, 18.852], [8.568, 2.619, 24.53], [6.942, 6.843, 18.886], [1.57, 1.249, 23.053], [8.424, 5.204, 16.946], [5.069, 7.871, 24.539], [3.32, 3.911, 24.156], [6.778, 1.407, 18.91], [5.072, 1.248, 23.053], [5.002, 6.773, 20.886], [2.9, 4.646, 15.641], [1.736, 10.278, 16.508], [3.318, 2.66, 22.57], [1.551, 0.071, 19.234], [3.11, 6.883, 18.964], [1.574, 5.059, 24.59], [3.32, 0.133, 22.767], [8.57, 6.504, 23.07], [1.569, 2.618, 24.524], [8.558, 9.192, 20.182], [1.462, 5.552, 19.218], [8.57, 10.315, 24.587], [10.321, 5.388, 22.778], [6.909, 2.856, 20.443], [10.319, 9.168, 24.166], [4.932, 0.288, 19.155], [1.589, 9.337, 20.842], [5.07, 2.618, 24.525], [10.312, 2.664, 22.572], [7.001, 8.059, 20.512], [5.07, 5.058, 24.589], [10.272, 8.164, 20.396], [10.311, 7.915, 22.584], [8.567, 7.872, 24.545], [10.003, 7.413, 14.661], [6.818, 2.662, 22.57], [9.101, 2.405, 16.893], [8.569, 1.252, 23.056], [8.496, 5.453, 18.952], [5.072, 6.5, 23.067], [6.821, 3.911, 24.158], [1.3, 2.924, 16.801], [5.746, 10.224, 17.36], [8.516, 6.73, 20.986], [3.276, 3.046, 16.919], [3.32, 9.167, 24.162], [6.822, 5.387, 22.775], [1.571, 10.314, 24.584], [10.235, 2.789, 20.532], [5.069, 10.314, 24.585], [1.567, 7.872, 24.537], [8.572, 5.06, 24.591], [7.937, 3.746, 15.757], [3.254, 2.928, 20.44], [6.82, 9.166, 24.165], [0.129, 1.566, 18.794], [1.57, 6.501, 23.067], [6.821, 0.134, 22.77], [3.318, 7.912, 22.582], [8.591, 1.611, 20.957], [2.021, 0.48, 14.801], [7.623, 9.959, 11.547], [2.462, 8.014, 16.999], [3.379, 1.668, 18.666], [4.592, 5.51, 15.325], [6.612, 4.437, 14.395], [5.103, 5.523, 18.893], [0.9, 5.726, 14.973], [4.992, 3.966, 20.544], [8.059, 9.244, 14.035], [4.226, 3.785, 13.263], [3.313, 1.703, 15.385], [8.256, 2.264, 14.034], [10.335, 6.242, 11.533], [1.622, 1.473, 20.876], [5.087, 4.196, 16.662], [10.326, 4.034, 18.642], [6.184, 2.912, 12.913], [6.404, 9.444, 12.953], [10.2, 6.556, 19.165], [7.36, 0.723, 17.178], [1.608, 6.764, 20.917], [9.829, 4.016, 14.709], [0.513, 9.03, 18.623]]}, "run_times": ["melt and quench of 2 cells with the learned potential PET-MAD, 64 runs (168 atoms): 3,313 to 7,117 s each on 4 vCPUs (AMD EPYC).", "r²SCAN relaxation, 127 runs (168 atoms): 425 to 18,325 s each on 16 vCPUs (AMD EPYC, Intel Xeon).", "HSE06 single point, 4 runs (168 atoms): 764 to 3,109 s each on 16 vCPUs (AMD EPYC, Intel Xeon)."]}